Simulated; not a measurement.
{"formula": "VNi5Pt6", "space_group": "Cmmm", "property": "Bader charges", "method": {"name": "r²SCAN, with Bader's analysis of the density", "program": "our DFT code", "known_error": "In our tests on over 100 crystals, our DFT code's and VASP's mean charges of an element differed by 0.01 e in the median, and by about 0.3 e at most, in perchlorates, where our DFT code's match a calculation with all the electrons."}, "notes": ["Sites are numbered by element in the order of the structure's list, and are given only where an element's atoms differ by 0.05 e or more.", "A Bader charge is not an oxidation state: in a salt it's usually smaller, and in an alloy it also counts how the atoms share the space.", "Our own script averages the atoms' charges, and gives any maximum of the density on a bond between two like atoms of a non-metal or metalloid to those atoms.", "Electrons between the atoms, as in an electride, count as an atom's unless the density has a maximum there.", "The values leave out spin–orbit coupling.", "The remaining notes are on the crystal's structure and ground state.", "r²SCAN can give a metal moments that are too large, or that the real one lacks, and can choose the wrong order."], "structure": {"cell": {"a": 3.816, "b": 11.453, "c": 7.26}, "sites": [["V", "2a", 0, 0, 0], ["Ni", "2d", 0, 0, 0.5], ["Ni", "4i", 0, 0.3347, 0], ["Ni", "4j", 0, 0.3383, 0.5], ["Pt", "4l", 0, 0.5, 0.2436], ["Pt", "8n", 0, 0.1671, 0.2508]], "relaxed_in": "r²SCAN", "starting_structure": "a calculated one from the Alexandria database"}, "values": {"mean_charges_e": {"V": 1.42, "Ni": 0.35, "Pt": -0.53}, "charges_of_unlike_sites_e": {"Ni1": 0.39, "Ni2": 0.3, "Ni3": 0.38, "Pt1": -0.57, "Pt2": -0.51}, "mean_basin_volumes_Å3": {"V": 8.6, "Ni": 10.1, "Pt": 16.6}}, "ground_state": {"method": "r²SCAN", "program": "our DFT code", "energy_above_hull_meV_per_atom": 0, "magnetic_order": "ferrimagnetic"}, "run_times": {"this_property": ["Our DFT code, r²SCAN single point with Bader charges (12 atoms, 540 k-points, spin-polarised): 67 s on 16 vCPUs (AMD EPYC)."]}}